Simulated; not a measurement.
{"formula": "C8H12O2", "space_group": "P-1", "property": "effective masses", "method": {"name": "r²SCAN+rVV10 without spin–orbit coupling or phonons, as the bare bands' conductivity masses, averaged over each edge's carriers at 300 K", "program": "The DFT code and BoltzTraP2 26.3.1"}, "notes": ["A carrier's mass is the harmonic mean over directions.", "The distance to the next band is the least at one k-point, among the states within 0.1 eV of the edge.", "Values are capped at 50 mₑ. A heavier mass is only rough, and the interpolation's noise can make it far too light.", "Coordinates of k are in the reciprocal axes of the conventional cell.", "The remaining notes are on the crystal's structure and ground state.", "In a crystal of molecules, the gap in r²SCAN+rVV10 was typically 35 to 45% narrower than by G₀W₀ in our tests."], "caution": "Some of these results are doubtful; see the notes after them.", "values": {"electron_mass_mₑ": 7.2, "electron_masses_by_direction_mₑ": {"at 3° from b": 2.6, "at 5° from a": 45, "at 5° from the normal to the ab plane": "over 50"}, "electron_density_of_states_mass_mₑ": 11, "effective_density_of_conduction_states_at_300_K_per_cm3": 8.9e+20, "conduction_bottom_at": "zone-boundary point k = (0, 0.5, 0)", "distance_to_the_next_conduction_band_eV": 0.42, "hole_mass_mₑ": 11, "hole_masses_by_direction_mₑ": {"at 32° from [11−1]": 5.4, "at 10° from [1−11]": 12, "at 27° from the normal to the ac plane": "over 50"}, "hole_density_of_states_mass_mₑ": 11, "effective_density_of_valence_states_at_300_K_per_cm3": 9.7e+20, "valence_top_at": "Γ", "distance_to_the_next_valence_band_eV": 0.1}, "structure": {"cell": {"a": 5.751, "b": 5.909, "c": 10.495, "alpha": 102.11, "beta": 90.21, "gamma": 94.5}, "sites": [["C", "2i", 0.0243, 0.4865, 0.3165], ["C", "2i", 0.0556, 0.6767, 0.2369], ["C", "2i", 0.179, 0.8783, 0.3371], ["C", "2i", 0.237, 0.5718, 0.1362], ["C", "2i", 0.285, 0.4958, 0.3522], ["C", "2i", 0.3391, 0.7539, 0.4156], ["C", "2i", 0.3571, 0.7556, 0.0756], ["C", "2i", 0.3942, 0.45, 0.2166], ["H", "2i", 0.0444, 0.6815, 0.7416], ["H", "2i", 0.05, 0.9713, 0.3992], ["H", "2i", 0.0855, 0.4638, 0.5989], ["H", "2i", 0.0999, 0.2785, 0.8086], ["H", "2i", 0.1438, 0.4456, 0.058], ["H", "2i", 0.2766, 1.0053, 0.2918], ["H", "2i", 0.2961, 0.7883, 0.519], ["H", "2i", 0.3042, 0.9661, 0.9645], ["H", "2i", 0.3342, 0.3778, 0.4129], ["H", "2i", 0.3861, 0.2642, 0.1742], ["H", "2i", 0.4238, 0.4819, 0.7809], ["H", "2i", 0.5237, 0.8089, 0.4088], ["O", "2i", 0.217, 0.8391, 0.0002], ["O", "2i", 0.4369, 0.1709, 0.9037]], "relaxed_in": "r²SCAN+rVV10", "starting_structure": "a measured one from the Crystallography Open Database"}, "ground_state": {"method": "r²SCAN+rVV10", "program": "dft", "energy_above_hull_meV_per_atom": 105, "magnetic_order": "none"}, "notes_on_the_results": {"notes": ["The conduction band comes within 0.02 eV of its bottom at the zone-boundary point k = (0, 0.5, −0.5) too.", "Electrons, whose edge lies at the zone-boundary point k = (0, 0.5, 0): 2.56 mₑ at 3° from b, 45.0 at 5° from a and 260 at 5° from the normal to the ab plane, with a harmonic mean of 7.19. Their band comes within 0.02 eV of that edge at the zone-boundary point k = (0, 0.5, −0.5), where the gap counts as direct. Their density-of-states mass, with all bands and valleys, is 10.8 mₑ. At the edge's own wavevector, the next band lies 0.69 eV higher. Among the states within 0.1 eV of the edge, that vertical distance falls to about 0.42 eV.", "The valence band comes within 0.02 eV of its top at the zone-boundary point k = (0, 0.5, −0.5) too.", "Holes, whose edge lies at Γ: 5.36 mₑ at 32° from [11−1], 11.6 at 10° from [1−11] and 360 at 27° from the normal to the ac plane, with a harmonic mean of 10.9. Their band comes within 0.02 eV of that edge at the zone-boundary point k = (0, 0.5, −0.5), where the gap counts as direct. Their density-of-states mass, with all bands and valleys, is 11.4 mₑ. At the edge's own wavevector, the next band lies 0.21 eV lower. Among the states within 0.1 eV of the edge, that vertical distance falls to about 0.10 eV.", "HSE06 puts a band edge in another valley, so the masses may differ from these.", "The remaining notes are on the crystal's structure and ground state.", "Its volume ends 7% smaller than in the measured structure from which it began. The calculation leaves out thermal and zero-point expansion."], "on_the_method": {"known_error": "We have no test on crystals of molecules or on bands as narrow as its electrons' and holes', whose masses depend strongly on the functional, and whose real carriers often hop as small polarons."}}, "run_times": {"this_property": ["r²SCAN+rVV10 single point with band energies, 4 runs (44 atoms, 32 k-points): from 14 s (bands at 86 k-points) to 22 s (bands at 320 k-points) on 16 vCPUs (AMD EPYC), summing to 71 s.", "BoltzTraP2, band interpolation and Boltzmann transport (44 atoms, 6 bands, 337 irreducible k-points): 5 s on 4 vCPUs (AMD EPYC).", "Together these used 19 vCPU-minutes."]}}